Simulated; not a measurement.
{"formula": "NaBa3PdO6", "space_group": "R-3c", "property": "magnetic moments under pressure", "method": {"name": "r²SCAN, from cells of slightly less and more volume with the shape and atoms relaxed, at 0 K", "program": "dft", "known_error": "In our tests of r²SCAN on three strongly magnetic metals, the net moment's fall with pressure was within 12% of the measured one in two of them, but three times too small in YFe₂, and in 29 crystals whose d ln m/d ln V was 1 or more, another meta-GGA found no magnetic order in half, and typically differed by a factor of two in the rest."}, "notes": ["The remaining notes are on the crystal's structure and ground state.", "Without a U, r²SCAN can turn an insulating oxide or halide with moments into a metal.", "r²SCAN can give a metal moments that are too large, or that the real one lacks, and can choose the wrong order."], "caution": "The crystal's structure or ground state is in some doubt; see the notes after the results.", "values": {"log_moment_slope_with_log_volume": 0.11, "hydrostatic_bulk_modulus_GPa": 90.3}, "structure": {"cell": {"a": 10.096, "c": 11.913}, "sites": [["Na", "6a", 0, 0, 0.25], ["Ba", "18e", 0.3592, 0, 0.25], ["Pd", "6b", 0, 0, 0], ["O", "36f", 0.018, 0.1695, 0.4001]], "relaxed_in": "r²SCAN", "starting_structure": "a calculated one from the Open Quantum Materials Database"}, "ground_state": {"method": "r²SCAN", "program": "dft", "energy_above_hull_meV_per_atom": 0, "magnetic_order": "ferromagnetic"}, "notes_on_the_results": {"notes": ["With 2% less and more volume (steps of 0.02 in ln V), and the shape and atoms relaxed, in the same magnetic order, the pressure changes by +1.89 and −1.72 GPa, which is a bulk modulus of 90.3 GPa. Each 1% of volume changes a by 0.30% and c by 0.41%.", "The integral of the spin density's size, which is 0.10 μB per atom, changes by −0.21% when squeezed and by +0.21% when stretched, so d ln m/d ln V is 0.11. The net moment doesn't change.", "The remaining notes are on the crystal's structure and ground state.", "The Pd ions lie on a symmetry axis and, by a rough count from the net moment, may have their d level partly filled. Uniform strains that split it led to no clearly lower state, but no run started from a Jahn–Teller distortion that alternates from ion to ion. So r²SCAN could have missed a gap that needs such a distortion, or an order of the orbitals or charges.", "The ground state's Fermi level lies about 0.2 eV below a gap of about 2.1 eV, with 2 holes between them for every 22 atoms."]}, "run_times": {"this_property": ["r²SCAN relaxation in a fixed cell, 5 runs (22 atoms, 250 k-points, spin-polarised): from 31 s to 1.9 min (both of those: 3 steps) on 16 vCPUs (Intel Xeon), summing to 5.7 min."]}}